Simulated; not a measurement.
{"what": "The passage of one Ca atom through monolayer 1H-WS₂ with two neighbouring S vacancies in the upper face.", "series": ["Metals through monolayer 1H-WS₂ with two neighbouring S vacancies in the upper face (the metal changes)", "Ca through openings in monolayer 1H-WS₂ (the opening changes)"], "method": "Plane-wave PAW DFT in our DFT code, with a smooth cutoff about 330 eV, Gaussian smearing of 0.01 eV, a dipole correction and a search for lower electronic states at each minimum and top. Structures, and every value that names no other method, are from r²SCAN+rVV10 on Γ alone, at its own lattice constant. The values of HSE06+rVV10, rev-vdW-DF2, RPBE are single points at those structures, and not their own minima or saddles. HSE06's rVV10 has our DFT code's own fitted damping. RPBE has no dispersion. Each value under energies includes the change that r²SCAN+rVV10 gave on a Γ-centred 3×3 k-mesh. The periodic cell is neutral, with one guest, and the sheet free-standing, with no substrate, metal film or field. Energies are static, with no zero-point or thermal terms, and with collinear spin and no spin–orbit coupling.", "search": "The learned potential PET-MAD-S 1.6 proposed the structures: it dropped the atom on up to ten spots of each face (or of one, where they're alike) and put it at 16 random places in the sheet, all within 2.3 Å of the defect's middle, and relaxed 14 ways through, of which 3 had their minima relaxed in DFT. The minima and tops given here were then relaxed in r²SCAN+rVV10, with every atom free and the cell fixed, the tops by a climbing elastic band. The atom was also dropped into the widest channel in r²SCAN+rVV10 itself. The path is the lowest over all those hops, which may be joined through copies by symmetry. Hops that looked far lower than the highest weren't climbed. No search was made for a path on which one of the sheet's atoms goes on in the guest's place, so a lower route may exist. Bands were split at their relaxed dips, which then count as stops.", "lab_check": "The barriers are unchecked, as we found no measured one for a metal's passage through a known opening. Against related measurements, mostly on supported sheets or bulk crystals, r²SCAN+rVV10 missed two of our marks. Taking a top under the free atom's energy plus 0.3 eV as passable, it gave 4 of 5 reported outcomes (3 of them inferred with DFT's help), but not the only one that was blocked, Au at bilayer silica. For K on graphene it gave a binding 46% (0.46 eV) stronger, and a height just over 7% lower, than those on graphite, against marks of 25% and 7%. It met our marks on 6 bond lengths in graphene's holes (1.2% off on average; 4 are EXAFS fits of N-doped carbon powders) and on adatoms' sites and magnetism (5 of 6 right, but not Co's site).", "known_errors": "The search can miss a lower path or minimum. A second one, with other random starts and twice the effort, moved 5 of 58 random cases' barriers by over 0.1 eV: one down by 0.4 eV (53%), and four up by 8 to 14%. Another learned potential led DFT to a barrier over 0.1 eV lower in 2 of 27 (by 4 to 5%), and to such a deeper minimum in 1 of 28 (by 7% of its binding). Cells about twice as large moved 10 barriers by 0.05 eV on average (1.5% of their mean, but 45% of the smallest), and their binding energies by up to 7%, though the cases that depend most on the k-mesh weren't among them. In 4 cases VASP, on the same structures, differed by up to 0.02 eV in the barrier (at most 8%) and up to 0.13 eV in the binding energy (29% of that one).", "definitions": "A minimum counts if the guest has pulled none of the sheet's atoms from its place and lies within 3.1 Å of the defect's axis, or else only where no other was found. A landing is the lowest such one that an atom dropped from that side relaxed into, which can lie within the sheet, or at which the proposed paths stopped at over 2.1 Å from the middle on that side, if the way from there has the same top. A barrier is the path's top over that landing, so it leaves out the energy to get away again afterwards. The binding energy is the free atom's and the empty sheet's, less that of the deepest minimum that counts, which needn't lie on the path. A height is over the sheet's middle plane, as that lies about the atom. The solid metal is fcc Ca. A stop at which one of the sheet's atoms has crossed to the other face is no landing.", "empty_sheet": {"cell": "W27S52", "unstrained_lattice_constant_A": 3.17, "faces_are_alike": false, "widest_straight_channel_radius_to_the_nuclei_A": 1.66, "cell_moment_muB": {"r²SCAN+rVV10": 0.0, "HSE06+rVV10": 0.0, "rev-vdW-DF2": 0.0, "RPBE": 0.0}, "highest_filled_and_lowest_empty_level_from_the_upper_vacuum_eV": {"r²SCAN+rVV10": [-5.89, -4.6], "HSE06+rVV10": [-6.15, -4.44]}, "about": "This is the lowest form that was found from starts near the plain cut. One whose atoms have hopped to other sites could be lower.", "largest_move_as_the_opening_relaxed_A": 0.27}, "free_atom_moment_muB": {"r²SCAN+rVV10": 0.0, "HSE06+rVV10": 0.0, "rev-vdW-DF2": 0.0, "RPBE": 0.0}, "outcome": "In its deepest minimum the guest has taken the site of one S, which it has pushed 3.4 Å away. That minimum still counts, as that atom keeps at least half of its bonds.", "energies": {"barrier_from_above_eV": {"r²SCAN+rVV10": 7.11, "HSE06+rVV10": 7.21, "rev-vdW-DF2": 6.98, "RPBE": 7.33}, "barrier_from_below_eV": {"r²SCAN+rVV10": 6.11, "HSE06+rVV10": 6.17, "rev-vdW-DF2": 6.0, "RPBE": 6.3}, "binding_energy_eV": {"r²SCAN+rVV10": 3.98, "HSE06+rVV10": 3.83, "rev-vdW-DF2": 3.5, "RPBE": 2.91}, "top_over_the_free_atom_eV": {"r²SCAN+rVV10": 3.39, "HSE06+rVV10": 3.67, "rev-vdW-DF2": 3.69, "RPBE": 4.61}, "top_over_the_deepest_minimum_eV": {"r²SCAN+rVV10": 7.36, "HSE06+rVV10": 7.49, "rev-vdW-DF2": 7.19, "RPBE": 7.52}, "deepest_minimum_over_the_solid_metal_eV": {"r²SCAN+rVV10": -1.74}, "top_over_the_solid_metal_eV": {"r²SCAN+rVV10": 5.62}, "deepest_minimum_over_an_adatom_on_the_perfect_sheet_eV": {"r²SCAN+rVV10": -2.76, "HSE06+rVV10": -2.87, "rev-vdW-DF2": -2.64, "RPBE": -2.66}, "top_over_an_adatom_on_the_perfect_sheet_eV": {"r²SCAN+rVV10": 4.6, "HSE06+rVV10": 4.63, "rev-vdW-DF2": 4.55, "RPBE": 4.86}}, "agreement": {"barrier_from_above": "The 4 functionals span 0.35 eV (5% of r²SCAN+rVV10's value), and agree on the sign.", "binding_energy": "The 4 functionals span 1.07 eV (27% of r²SCAN+rVV10's value), and agree on the sign.", "top_over_the_free_atom": "The 4 functionals span 1.22 eV (36% of r²SCAN+rVV10's value), and agree on the sign."}, "rates": {"about": "log₁₀ of the passages a second of an atom at the upper landing, by Arrhenius's law with an assumed, and not calculated, attempt frequency of 10¹³ per second. It leaves out getting away on the far side, and the atom's leaving by easier ways.", "at_100_C": {"r²SCAN+rVV10": -83.0, "HSE06+rVV10": -84.4, "rev-vdW-DF2": -81.3, "RPBE": -86.0, "spread_in_decades": 4.7}, "at_400_C": {"r²SCAN+rVV10": -40.2, "HSE06+rVV10": -41.0, "rev-vdW-DF2": -39.3, "RPBE": -41.9, "spread_in_decades": 2.6}}, "landing_from_above": {"height_A": 2.58, "nearest_neighbours_A": {"S": [2.87, 2.9], "W": [3.03, 3.18, 3.29]}, "guest_hirshfeld_moment_muB": 0.0, "guest_bader_charge_e": 1.46, "largest_move_of_a_sheet_atom_A": 0.17, "cell_moment_muB": {"r²SCAN+rVV10": 0.0, "HSE06+rVV10": 0.0, "rev-vdW-DF2": 0.0, "RPBE": 0.0}, "highest_filled_and_lowest_empty_level_from_the_upper_vacuum_eV": {"r²SCAN+rVV10": [-4.53, -3.93], "HSE06+rVV10": [-4.76, -3.76]}}, "landing_from_below": {"height_A": -3.28, "nearest_neighbours_A": {"S": [2.56, 2.56, 2.58]}, "guest_hirshfeld_moment_muB": 0.0, "guest_bader_charge_e": 1.5, "largest_move_of_a_sheet_atom_A": 0.2, "cell_moment_muB": {"r²SCAN+rVV10": 0.0, "HSE06+rVV10": 0.0, "rev-vdW-DF2": 0.0, "RPBE": 0.0}, "highest_filled_and_lowest_empty_level_from_the_upper_vacuum_eV": {"r²SCAN+rVV10": [-5.03, -4.36], "HSE06+rVV10": [-5.26, -4.21]}}, "deepest_minimum": {"height_A": -2.52, "nearest_neighbours_A": {"S": [2.81, 2.93], "W": [3.04, 3.2, 3.29]}, "guest_hirshfeld_moment_muB": 0.0, "guest_bader_charge_e": 1.47, "largest_move_of_a_sheet_atom_A": 3.39, "cell_moment_muB": {"r²SCAN+rVV10": 0.0, "HSE06+rVV10": 0.0, "rev-vdW-DF2": 0.0, "RPBE": 0.0}, "highest_filled_and_lowest_empty_level_from_the_upper_vacuum_eV": {"r²SCAN+rVV10": [-5.32, -4.63], "HSE06+rVV10": [-5.57, -4.46]}}, "top_of_the_path": {"height_A": -0.15, "nearest_neighbours_A": {"S": [2.55, 2.62, 2.64, 2.65], "W": [2.61, 2.75, 2.98, 2.98, 3.54]}, "guest_hirshfeld_moment_muB": 0.01, "guest_bader_charge_e": 1.21, "sheet_bonds_opened": ["S–W from 2.37 to 4.87 Å", "S–W from 2.38 to 3.92 Å"], "sheet_bonds_made": ["S–W from 3.99 to 2.69 Å"], "largest_move_of_a_sheet_atom_A": 2.09, "cell_moment_muB": {"r²SCAN+rVV10": 0.0, "HSE06+rVV10": 0.0, "rev-vdW-DF2": 0.0, "RPBE": 0.0}, "highest_filled_and_lowest_empty_level_from_the_upper_vacuum_eV": {"r²SCAN+rVV10": [-5.36, -4.86], "HSE06+rVV10": [-5.63, -4.73]}, "energy_of_bending_the_sheet_alone_eV": 7.11}, "path": {"about": "From above to below, in r²SCAN+rVV10, without the finer mesh. Energies count from the landing from above, and the images' include the smearing's entropy.", "steps": [{"minimum_eV": 0.0, "height_A": 2.58, "nearest_neighbours_A": {"S": [2.87, 2.9], "W": [3.03, 3.18, 3.29]}}, {"hop": "climbed", "top_eV": 7.04, "images_height_A": [2.58, 2.5, 2.21, 1.04, -0.15, -1.1, -2.23, -2.99, -3.39], "images_eV": [0.0, 1.57, 5.45, 6.72, 7.04, 6.48, 5.34, 3.09, 1.07], "images_cell_moment_muB": [0.0, 0.0, 0.0, 0.0, 0.0, 0.0, 0.0, 0.0, 0.0]}, {"minimum_eV": 1.07, "height_A": -3.39, "nearest_neighbours_A": {"S": [2.6, 2.6, 2.63], "W": [3.35]}}, {"hop": "not climbed, as it looked far lower than the highest"}, {"minimum_eV": 1.0, "height_A": -3.28, "nearest_neighbours_A": {"S": [2.56, 2.56, 2.58]}}], "crosses_this_far_from_the_axis_A": 1.1, "higher_paths_tops_eV": [7.73, 8.66]}, "structures": {"about": "Cartesian positions in Å, from r²SCAN+rVV10, of the guest and of 24 of the sheet's atoms about its way.", "cell": [[14.265, 8.236, 0.0], [-14.265, 8.236, 0.0], [0.0, 0.0, 17.0]], "empty": ["W 2.26 -0.50 -0.12", "S 3.82 -1.36 1.51", "S 3.96 -1.36 -1.60", "S -3.84 1.38 1.53", "S -3.96 1.39 -1.59", "W -0.72 -0.42 -0.20", "S 0.77 -1.39 -1.75", "W -2.30 2.25 -0.09", "S -0.82 1.36 -1.75", "S -2.33 4.03 1.52", "S -2.40 4.11 -1.60", "W 0.70 2.21 -0.12", "S 2.15 1.24 1.50", "S 2.37 1.37 -1.62", "W -0.79 5.00 -0.03", "S 0.73 3.99 1.51", "S 0.80 4.10 -1.60", "W -2.32 -3.15 -0.02", "S -0.73 -4.01 1.53", "S -0.77 -4.12 -1.59", "W 0.80 -3.12 -0.10", "W -3.89 -0.43 -0.02", "S -2.17 -1.25 1.49", "S -2.35 -1.36 -1.65"], "landing_from_above": ["Ca -0.56 1.59 2.39", "W 2.29 -0.44 -0.15", "S 3.82 -1.34 1.50", "S 3.97 -1.37 -1.60", "S -3.86 1.35 1.54", "S -4.01 1.36 -1.62", "W -0.81 -0.41 -0.21", "S 0.77 -1.35 -1.74", "W -2.36 2.18 -0.15", "S -0.80 1.38 -1.79", "S -2.32 3.98 1.51", "S -2.39 4.12 -1.61", "W 0.82 2.20 -0.24", "S 2.19 1.27 1.52", "S 2.47 1.35 -1.69", "W -0.79 4.99 -0.05", "S 0.75 3.96 1.47", "S 0.81 4.15 -1.64", "W -2.33 -3.14 0.00", "S -0.74 -4.00 1.55", "S -0.78 -4.11 -1.57", "W 0.77 -3.09 -0.08", "W -3.92 -0.45 -0.03", "S -2.20 -1.24 1.52", "S -2.39 -1.37 -1.67"], "landing_from_below": ["Ca 0.84 0.49 -3.43", "W 2.30 -0.38 -0.22", "S 3.79 -1.31 1.45", "S 3.99 -1.37 -1.63", "S -3.86 1.36 1.56", "S -4.00 1.38 -1.58", "W -0.80 -0.47 -0.18", "S 0.77 -1.44 -1.74", "W -2.35 2.21 -0.09", "S -0.86 1.38 -1.74", "S -2.33 4.00 1.52", "S -2.41 4.11 -1.58", "W 0.82 2.18 -0.22", "S 2.23 1.29 1.48", "S 2.52 1.46 -1.72", "W -0.80 4.98 -0.03", "S 0.76 3.94 1.45", "S 0.81 4.14 -1.63", "W -2.34 -3.17 -0.01", "S -0.75 -4.02 1.56", "S -0.80 -4.15 -1.58", "W 0.74 -3.14 -0.09", "W -3.92 -0.45 -0.01", "S -2.20 -1.27 1.52", "S -2.39 -1.38 -1.66"], "deepest_minimum": ["Ca 0.50 -1.06 -2.51", "W 2.35 -0.53 0.04", "S 3.97 -1.35 1.58", "S 3.91 -1.41 -1.57", "S -3.89 1.37 1.49", "S -3.97 1.38 -1.64", "W -0.87 -0.31 0.09", "S 0.72 -1.23 1.63", "W -2.33 2.20 -0.11", "S -0.79 1.30 -1.71", "S -2.32 4.02 1.47", "S -2.39 4.07 -1.65", "W 0.76 2.17 -0.14", "S 2.29 1.37 1.51", "S 2.35 1.24 -1.65", "W -0.79 4.98 -0.10", "S 0.75 4.00 1.44", "S 0.80 4.05 -1.66", "W -2.36 -3.16 0.03", "S -0.78 -4.09 1.59", "S -0.72 -3.97 -1.54", "W 0.82 -3.06 0.08", "W -3.96 -0.45 -0.06", "S -2.42 -1.28 1.59", "S -2.25 -1.35 -1.55"], "top_of_the_path": ["Ca -1.12 0.17 -0.12", "W 2.36 -0.46 0.09", "S 3.88 -1.40 1.63", "S 3.91 -1.37 -1.51", "S -3.69 1.44 1.33", "S -3.99 1.35 -1.71", "W 0.18 -1.65 1.22", "S 0.65 -1.44 -1.16", "W -2.36 2.61 -0.40", "S -0.80 1.84 -2.02", "S -2.33 4.16 1.38", "S -2.46 4.43 -1.81", "W 0.71 2.52 -0.26", "S 2.10 1.45 1.49", "S 2.34 1.37 -1.58", "W -0.80 5.15 -0.16", "S 0.68 4.16 1.44", "S 0.86 4.33 -1.73", "W -2.38 -3.27 0.04", "S -0.77 -4.14 1.64", "S -0.87 -4.20 -1.60", "W 0.86 -3.55 -0.12", "W -4.03 -0.51 -0.07", "S -2.31 -1.43 1.63", "S -2.52 -1.49 -1.62"]}, "run_times": ["relaxation with r²SCAN+rVV10 in our DFT code (3 atoms): 5 s on 8 vCPUs (AMD EPYC).", "starting structures, relaxed by the learned potential PET-MAD-S 1.6 (79 atoms): 59 s on 4 vCPUs (AMD EPYC).", "r²SCAN+rVV10 relaxations in our DFT code, with searches for lower electronic states, 33 runs (79 to 80 atoms): 67 to 382 s each on 16 vCPUs (AMD EPYC, AMD EPYC 9755, Intel Xeon).", "a search for resting places and paths, by the learned potential PET-MAD-S 1.6 (80 atoms): 1,396 s on 8 vCPUs (AMD EPYC).", "r²SCAN+rVV10 climbing elastic band in our DFT code, with a search for lower electronic states at its top, 5 runs (80 atoms): 627 to 3,296 s each on 16 vCPUs (AMD EPYC 9755, Intel Xeon).", "single points in our DFT code, with searches for lower electronic states, by r²SCAN+rVV10, rev-vdW-DF2, RPBE, 6 runs (1 to 80 atoms): 56 to 1,154 s each on 16 vCPUs (AMD EPYC, AMD EPYC 9755, Intel Xeon).", "HSE06+rVV10 single point in our DFT code, started from r²SCAN+rVV10's, with searches for lower electronic states, 4 runs (80 atoms): 31 to 45 s each on one H100.", "single points in our DFT code, with searches for lower electronic states, by r²SCAN+rVV10 (79 atoms): 423 s on 16 vCPUs (Intel Xeon).", "HSE06+rVV10 single point in our DFT code, started from r²SCAN+rVV10's, with searches for lower electronic states, 2 runs (1 to 79 atoms): 23 s each on one H200.", "r²SCAN+rVV10 relaxation of the solid metal in our DFT code (1 atoms): 32 s on 8 vCPUs (AMD EPYC)."]}